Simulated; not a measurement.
{"formula": "ZnInAlS4", "space_group": "I-4", "property": "band gap under pressure", "method": {"name": "r²SCAN, from cells of slightly less and more volume with the shape and atoms relaxed, at 0 K", "program": "dft", "known_error": "In our tests of r²SCAN on nine mostly stiff crystals without moments, the gap's dE/d ln V was on average 1.0 eV from the measured one and its dE/dP 7 meV per GPa, though a soft crystal's error per GPa can be many times that."}, "notes": ["The remaining notes are on the crystal's structure and ground state.", "The gap in r²SCAN is typically 20 to 30% too narrow, by our tests."], "caution": "Some of these results are doubtful; see the notes after them.", "structure": {"cell": {"a": 5.389, "c": 10.817}, "sites": [["Zn", "2a", 0, 0, 0], ["In", "2c", 0, 0.5, 0.25], ["Al", "2d", 0, 0.5, 0.75], ["S", "8g", 0.2275, 0.2624, 0.6196]], "relaxed_in": "r²SCAN", "starting_structure": "a calculated one from the Alexandria database"}, "values": {"gap_slope_with_pressure_meV_per_GPa": null, "gap_slope_with_log_volume_eV": null, "least_direct_gap_slope_with_log_volume_eV": -2.92, "hydrostatic_bulk_modulus_GPa": 45.5}, "ground_state": {"method": "r²SCAN", "program": "dft", "energy_above_hull_meV_per_atom": 9, "band_gap_eV": 2.58, "magnetic_order": "none"}, "notes_on_the_results": {"notes": ["With 2% less and more volume (steps of 0.02 in ln V), and the shape and atoms relaxed, the pressure changes by +0.95 and −0.87 GPa, which is a bulk modulus of 45.5 GPa. Each 1% of volume changes a by 0.30% and c by 0.40%.", "The r²SCAN gap changes by +57 meV when squeezed and by −76 meV when stretched. Those make no single slope, as the top of the valence bands moves to another k-point when stretched. The squeezed side alone gives a dE/d ln V of −2.84 eV and the stretched side −3.80, and neither counts as a result.", "The least direct gap changes by +57 meV when squeezed and by −60 meV when stretched, so its dE/d ln V is −2.92 eV and its dE/dP is 64.2 meV per GPa."]}, "run_times": {"this_property": ["r²SCAN relaxation in a fixed cell, 5 runs (7 atoms, 245 k-points): from 4 s (3 steps) to 11 s (4 steps) on 16 vCPUs (AMD EPYC), summing to 36 s.", "r²SCAN single point with band energies, 3 runs (7 atoms, 75 k-points, bands at 24 k-points): 5 to 8 s each on 4 vCPUs, summing to 20 s.", "Together these used 11 vCPU-minutes."]}}